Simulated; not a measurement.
{"formula": "Sr2NBr", "space_group": "R-3m", "property": "lattice thermal conductivity", "of": {"temperature_K": 600}, "method": {"name": "the phonons' Boltzmann equation with three-phonon, four-phonon and isotope scattering, and wave-like tunnelling between branches, on forces from r²SCAN", "program": "The DFT code, phono3py 4.13 and FourPhonon 1.3, with our own scripts for the force constants", "known_error": "In our test of r²SCAN near 300 K on 7 crystals with such strongly damped phonons, it was typically a factor of 1.4 from the measured value, and mostly too low."}, "notes": ["The conductivity is a mean over directions, for the perfect lattice as it is at 0 K, whether or not that survives to this temperature.", "The force constants were fitted to the forces in 108 randomly displaced supercells, with Born charges found by perturbation theory with r²SCAN.", "The strongest bonds set the cubic forces' share, which says little of a loosely held atom.", "The carriers' medians are weighted by the heat that each mode carries, and that of the free path needn't be the product of the other two. These medians follow whichever modes still carry the heat, so more scattering can raise them.", "Branches are counted from the lowest at each wavevector.", "The phonons' mesh has 3,969 wavevectors, and a listed mode's share of the heat is that of all its equivalent wavevectors together. The modes nearest Γ also stand for the longer waves that the mesh misses, so their shares, and those of the lowest frequencies, depend on the mesh. The four-phonon rates are sampled at random, so the lifetime and share of a mode that is scattered mostly that way can be far off.", "Tunnelling between branches is in the conductivity, and is left out of the shares of the heat and of the medians.", "The grains' walls are taken to scatter every phonon. The values by axis within one grain have the bulk crystal's tunnelling.", "Wavevectors q are in the reciprocal axes of the conventional cell.", "The remaining notes are on the crystal's structure and ground state.", "The gap in r²SCAN is typically 20 to 30% too narrow, by our tests."], "caution": "Some of these results are doubtful; see the notes after them.", "values": {"conductivity_W_per_m_K": 1.7, "conductivity_by_axis_W_per_m_K": {"a": 2.0, "b": 2.0, "c": 1.2}, "isotopically_pure_conductivity_W_per_m_K": 1.7, "conductivity_in_100_nm_grains_W_per_m_K": 1.5, "conductivity_by_axis_within_one_100_nm_grain_W_per_m_K": {"a": 1.8, "b": 1.8, "c": 1.0}, "frequency_below_which_heat_is_carried_in_100_nm_grains_cm-1": {"50%": 71, "90%": 148}, "percent_of_heat_by_the_lowest_three_branches_in_100_nm_grains": 69, "lattice_thermal_diffusivity_mm2_per_s": 1.0, "isochoric_heat_capacity_MJ_per_m3_K": 1.66, "heat_carriers": {"median_free_path_nm": 6.2, "median_speed_km_per_s": 2.2, "median_lifetime_ps": 2.8, "percent_of_heat_capacity_that_carries_half_the_heat": 3.9}, "frequency_below_which_heat_is_carried_cm-1": {"50%": 66, "90%": 139}, "percent_of_heat_by_frequency_cm-1": {"0 to 50": 34, "50 to 100": 45, "100 to 150": 13, "150 to 200": 2, "200 to 250": 0, "250 to 300": 2, "over 300": 4}, "percent_of_heat_by_branch": {"1": 26, "2": 25, "3": 22, "4": 7, "5": 6, "6": 1, "7 to 12": 15}, "modes_that_carry_the_most_heat": [{"branch": 3, "at": "q = (1/21, 0, 0)", "equivalent_wavevectors": 6, "frequency_cm-1": 21, "speed_km_per_s": 4.5, "lifetime_ps": 25, "percent_of_heat": 3.7}, {"branch": 1, "at": "q = (0, 1/21, 1/3)", "equivalent_wavevectors": 6, "frequency_cm-1": 18, "speed_km_per_s": 2.7, "lifetime_ps": 39, "percent_of_heat": 2.0}, {"branch": 2, "at": "q = (1/21, 0, 0)", "equivalent_wavevectors": 6, "frequency_cm-1": 12, "speed_km_per_s": 2.7, "lifetime_ps": 36, "percent_of_heat": 1.9}, {"branch": 2, "at": "q = (1/21, 0, 1/3)", "equivalent_wavevectors": 6, "frequency_cm-1": 18, "speed_km_per_s": 2.7, "lifetime_ps": 30, "percent_of_heat": 1.5}, {"branch": 3, "at": "q = (1/21, 1/21, 0)", "equivalent_wavevectors": 6, "frequency_cm-1": 36, "speed_km_per_s": 4.3, "lifetime_ps": 11, "percent_of_heat": 1.1}, {"branch": 3, "at": "q = (0, 1/21, 1/3)", "equivalent_wavevectors": 6, "frequency_cm-1": 29, "speed_km_per_s": 4.1, "lifetime_ps": 8.1, "percent_of_heat": 0.9}, {"branch": 3, "at": "q = (0, 0, 1/3)", "equivalent_wavevectors": 2, "frequency_cm-1": 22, "speed_km_per_s": 4.4, "lifetime_ps": 14, "percent_of_heat": 0.8}, {"branch": 3, "at": "q = (1/21, 0, 1/3)", "equivalent_wavevectors": 6, "frequency_cm-1": 31, "speed_km_per_s": 4.4, "lifetime_ps": 5.9, "percent_of_heat": 0.8}], "heat_capacity_weighted_anharmonic_linewidth_percent_of_frequency": 7.4, "cubic_forces_at_classical_thermal_displacements_percent_of_harmonic": 24, "four_phonon_percent_of_heat_carrying_phonons_scattering": 18, "tunnelling_percent_of_conductivity": 11}, "structure": {"cell": {"a": 3.932, "c": 21.985}, "sites": [["Sr", "6c", 0, 0, 0.2728], ["N", "3a", 0, 0, 0], ["Br", "3b", 0, 0, 0.5]], "relaxed_in": "r²SCAN", "starting_structure": "a measured one from the Crystallography Open Database"}, "ground_state": {"method": "r²SCAN", "program": "dft", "energy_above_hull_meV_per_atom": 0, "magnetic_order": "none"}, "notes_on_the_results": {"notes": ["The conductivity would be 28% higher without four-phonon scattering, and 3% lower in the relaxation-time approximation.", "Our own correction for the longest sound waves, which phono3py's mesh samples poorly, gives 5% of the conductivity.", "Tunnelling isn't calculated again for the mean values without four-phonon scattering, with one isotope of each element and in grains, but is held at 0.20 W/(m K).", "By the fitted force constants, the lowest optical mode at Γ is 81 cm⁻¹, moving the atoms mostly perpendicular to c, with 70% of its kinetic energy on Br and 29% on Sr; and the lowest mode of the waves that double the cell, at q = (0, 0, 3/2), is 45 cm⁻¹, moving the atoms mostly perpendicular to c, with 94% of its kinetic energy on Sr.", "At 600 K its phonons are strongly damped. Heat then also shifts their frequencies, which is left out, and can change the value by a third or more.", "A separate calculation of its harmonic spectrum, by frozen waves, found no imaginary mode at its own wavevectors."]}, "run_times": {"this_property": ["Drawing of randomly displaced supercells: 1 s on 4 vCPUs (AMD EPYC).", "r²SCAN single point, 108 runs: from 6 s (16 atoms, 2×2×2 k-mesh) to 26 s (32 atoms, 2×2×2 k-mesh) on 4 vCPUs (AMD EPYC), summing to 23 min.", "r²SCAN single point, 4 runs (32 atoms, 12 k-points): 9 to 14 s each on 16 vCPUs (AMD EPYC), summing to 44 s.", "r²SCAN DFPT permittivity and Born charges with their ground state (4 atoms, 196 k-points, further k-points of its own for the field's response): 16 s on 4 vCPUs (AMD EPYC).", "phono3py and FourPhonon, phonon Boltzmann transport with three-phonon scattering and randomly sampled four-phonon processes, after a fit of force constants to given forces (4 atoms, 3,969 three-phonon q-points): 3.5 min on 16 vCPUs (Intel Xeon).", "Together these used 2.7 vCPU-hours."]}}